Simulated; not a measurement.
{"formula": "ZnCr2S4", "space_group": "Fd-3m", "property": "the elastic constants, and the bulk, shear and Young's moduli", "method": {"name": "small strains, starting from the crystal as relaxed in MS2", "program": "VASP 6.6.1", "run_in": "MS2", "as_run": ["VASP strained the relaxed crystal, in MS2."], "in_general": "The cell is strained slightly along each independent direction, its atoms are relaxed, and the elastic constants are read from the stresses, in the ground state's own method and magnetic order. The moduli are Hill's means for a dense polycrystal at 0 K. They say how a perfect crystal gives at first, and nothing of when it yields or breaks. Our DFT code, VASP or ABINIT gives the forces and stresses, and our own scripts fit the constants to them. Outside our DFT code they also relax the atoms, and they correct VASP's stress for its cutoff."}, "notes": ["VASP strained the relaxed crystal, in MS2."], "values": {"bulk_modulus_in_GPa": 98, "shear_modulus_in_GPa": 45, "Young's_modulus_in_GPa": 118}, "structure": {"origin_choice": 2, "cell": {"a": 9.982}, "sites": [["Zn", "8a", 0.125, 0.125, 0.125], ["Cr", "16d", 0.5, 0.5, 0.5], ["S", "32e", 0.2594, 0.2594, 0.2594]], "relaxed_in": "MS2", "starting_structure": "a measured one from the Crystallography Open Database"}, "notes_on_the_results": {"notes": ["Elastic constants in GPa (atoms relaxed under strains of about 1%, averaged over magnetic domains): C₁₁ = 145, C₁₂ = 74.1, C₄₄ = 53.5.", "A polycrystal, by Hill's mean: bulk modulus 97.6 GPa, shear modulus 45.2 GPa, Young's modulus 118 GPa, Poisson's ratio 0.30."]}, "run_times": {"this_calculation": ["The learned potential PET-OMat, finite-difference Hessian to precondition DFT's relaxation, 5 runs (28 atoms): 13 to 15 s each on 4 vCPUs (AMD EPYC), summing to 70 s.", "VASP, MS2 relaxation in a fixed cell for the elastic constants, 4 runs (28 atoms, 36 k-points, spin-polarised): from 27 min (3 steps) to 55 min (7 steps) on 32 vCPUs, summing to 2.7 h.", "VASP, MS2 relaxation in a fixed cell for the elastic constants (28 atoms, 36 k-points, spin-polarised, 4 steps): 23 min on 16 vCPUs (Intel Xeon).", "Together these used 92 vCPU-hours."]}}